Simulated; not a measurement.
{"formula": "Cs2AgI5", "space_group": "Fmmm", "property": "spin–orbit splittings at the band edges", "method": {"name": "r²SCAN with spin–orbit coupling", "program": "dft", "known_error": "In our tests on 11 semiconductors with no atom heavier than tellurium, r²SCAN's split-off energies were typically 5% under the measured ones (in Carrier and Wei, arXiv:cond-mat/0403409), while its gaps are usually too narrow, and its spin splittings have had only one test against measurement (Sakano et al., arXiv:1205.3005)."}, "notes": ["The bands, and so the gap, were made self-consistent with spin–orbit coupling, with no atom moved.", "The crystal has an inversion, which with time reversal keeps every level twofold, so no band's spins are split.", "Coordinates of k are in the reciprocal axes of the conventional cell.", "The remaining notes are on the crystal's structure and ground state.", "The gap of a halide in r²SCAN+rVV10 is typically 25 to 35% too narrow, by our tests."], "values": {"r²SCAN_gap_without_the_coupling_eV": 1.31, "r²SCAN_gap_with_the_coupling_eV": 1.28, "valence_top_at": "near k = (0.48, 0, 0.52)", "conduction_bottom_at": "zone-boundary point k = (1, 0, 0)", "valence_spin_splitting_meV": 0, "valence_spin_splitting_coefficient_α_eV_Å": 0, "conduction_spin_splitting_meV": 0, "conduction_spin_splitting_coefficient_α_eV_Å": 0}, "structure": {"cell": {"a": 9.027, "b": 12.275, "c": 13.199}, "sites": [["Cs", "8f", 0.25, 0.25, 0.25], ["Ag", "4a", 0, 0, 0], ["I", "4b", 0, 0, 0.5], ["I", "8h", 0, 0.2576, 0], ["I", "8i", 0, 0, 0.201]], "relaxed_in": "r²SCAN+rVV10", "starting_structure": "a calculated one from the Alexandria database"}, "ground_state": {"method": "r²SCAN+rVV10", "program": "dft", "energy_above_hull_meV_per_atom": 38, "magnetic_order": "none"}, "notes_on_the_results": {"notes": ["Without the coupling, neither edge is a threefold level that lies clear of the other bands, so no split-off energy is given."]}, "run_times": {"this_property": ["r²SCAN single point, 2 runs (8 atoms): 13 s (3×3×3 k-mesh) and 24 s (105 k-points) on 4 vCPUs (Intel Xeon).", "r²SCAN single point with band energies, 2 runs (8 atoms, 3×3×3 k-mesh): 15 s (bands at 15 k-points) and 28 s (bands at 52 k-points) on 4 vCPUs (Intel Xeon).", "r²SCAN+SOC single point with band energies (8 atoms, 3×3×3 k-mesh, with a search for the band edges over many further k-points): 35 s on 16 vCPUs (AMD EPYC).", "Together these used 15 vCPU-minutes."]}}